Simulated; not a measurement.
{"formula": "H", "space_group": "Pa-3", "property": "refractive index and optical absorption", "method": {"name": "r²SCAN+rVV10 by independent particles, moved to HSE06's gap, without excitons, local fields, phonons or spin–orbit coupling", "program": "dft", "known_error": "In our tests on three crystals of molecules or rare-gas atoms the refractive index was 6 to 9% too high, partly because their relaxed cells are denser than the measured ones."}, "notes": ["The onsets rest on HSE06's gap, which is too narrow in such crystals, and leave out excitons, which lower a real edge and so take back much of that error, or reverse it. In our two tests, that gap lay 0.3 and 0.4 eV above the measured edge of absorption.", "The remaining notes are on the crystal's structure and ground state.", "In a crystal of molecules, the gap in r²SCAN+rVV10 was typically 35 to 45% narrower than by G₀W₀ in our tests."], "structure": {"cell": {"a": 4.563}, "sites": [["H", "8c", 0.047, 0.047, 0.047]], "relaxed_in": "r²SCAN+rVV10", "starting_structure": "a calculated one from the Materials Cloud three-dimensional crystals database, as copied in the data set Massive Atomic Diversity"}, "values": {"refractive_index_at_long_wavelengths": 1.22, "electronic_permittivity": 1.49, "refractive_index_at_589_nm": 1.23, "abbe_number": 71, "onset_of_direct_absorption_at_1_per_μm_eV": 11.49, "onset_above_band_gap_eV": 0.52, "onset_of_direct_absorption_at_10_per_μm_eV": 11.51, "direct_absorption_at_589_nm_per_μm": 0, "efficiency_of_an_ideal_solar_cell_0.5_μm_thick_by_direct_absorption_percent": 0.0}, "measured": ["Measured on H2 (solid, P63/mmc): refractive index 1.13 (at 514 nm, 4.4 K, parahydrogen).", "Measured on H2 (P63/mmc): refractive index 1.13 (at 514 nm, 4.4 K)."], "ground_state": {"method": "r²SCAN+rVV10", "program": "dft", "energy_above_hull_meV_per_atom": 0, "magnetic_order": "none"}, "notes_on_the_results": {"notes": ["Every transition is moved up by 0.93 eV, which makes the least direct gap 11.49 eV, as in HSE06. The band gap in HSE06 is 10.97 eV, and without phonons nothing is absorbed between the two.", "The transition across r²SCAN+rVV10's least direct gap, at R, is allowed: its Kane energy 2|p|²/m is 6.13 eV, as a mean over polarisations. Several states lie at each end, and the Kane energy is summed over those at one end.", "Up to 18 eV, the mean ε₂, smoothed by 0.1 eV, has peaks of 5.9 at 12.6 eV, 0.71 at 14.7 eV and 0.76 at 16.3 eV."]}, "run_times": {"this_property": ["HSE06 single point with band energies (8 atoms, 54 k-points, bands at 1 k-point): 4 s on 16 vCPUs (AMD EPYC).", "r²SCAN+rVV10 single point with independent-particle optics (8 atoms, 250 k-points, 36 bands, k·p interpolation between the k-points): 12 s on 4 vCPUs (AMD EPYC).", "r²SCAN+rVV10 single point with independent-particle optics (8 atoms, 250 k-points, 1 k-point for the optics, 23 empty bands): 4 s on 4 vCPUs (AMD EPYC).", "Together these used 2.1 vCPU-minutes."]}}